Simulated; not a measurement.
{"formula": "HgBeSe2", "space_group": "Pna2_1", "property": "infrared spectrum", "method": {"name": "r²SCAN, from the harmonic vibrations at Γ and the Born charges", "program": "dft", "known_error": "In our tests of r²SCAN on 200 measured infrared and Raman lines of 41 crystals, half of the frequencies were within 1.6% and nine in ten within 7%, soft ones worst, but no intensity was compared with a measurement."}, "notes": ["By symmetry, the optical modes are 12A2, seen in Raman spectra alone; and 11A1 + 11B1 + 11B2, seen in both Raman and infrared spectra.", "Only a few kinds of bond are examined in naming a mode's motion, so it may also stretch others.", "The lines are at their harmonic, transverse frequencies. Stability away from Γ wasn't calculated. Intensities are areas, averaged over directions and for a mole of the formula as it's written. A relative one has the largest as 100, and is null where symmetry forbids the line. Brackets give the direction of the field that is absorbed. Only the main shares of the kinetic energy are given.", "The values leave out spin–orbit coupling.", "The remaining notes are on the crystal's structure and ground state.", "The gap in r²SCAN is typically 20 to 30% too narrow, by our tests.", "With spin–orbit coupling a gap in r²SCAN is usually too narrow, so it needn't be nearer the real one than the gap without."], "caution": "Some of these results are doubtful; see the notes after them.", "values": {"infrared_active_lines": 33, "strongest_line_cm-1": 456, "its_intensity_km_per_mol": 286, "total_intensity_km_per_mol": 1490, "highest_polar_longitudinal_frequency_cm-1": 511, "lines": [{"frequency_cm-1": 31, "symmetry": "A2", "relative_intensity": null, "raman_active": true, "kinetic_energy": "Hg 84%, Se 15%"}, {"frequency_cm-1": 31, "symmetry": "A1 (∥ c)", "relative_intensity": 0, "raman_active": true, "kinetic_energy": "Hg 86%"}, {"frequency_cm-1": 35, "symmetry": "B1 (∥ a)", "relative_intensity": 0, "raman_active": true, "kinetic_energy": "Hg 78%, Se 21%"}, {"frequency_cm-1": 36, "symmetry": "A1 (∥ c)", "relative_intensity": 0, "raman_active": true, "kinetic_energy": "Hg 84%, Se 16%"}, {"frequency_cm-1": 44, "symmetry": "A2", "relative_intensity": null, "raman_active": true, "kinetic_energy": "Hg 84%, Se 15%"}, {"frequency_cm-1": 45, "symmetry": "B2 (∥ b)", "relative_intensity": 1, "raman_active": true, "kinetic_energy": "Hg 85%, Se 15%"}, {"frequency_cm-1": 53, "symmetry": "B2 (∥ b)", "relative_intensity": 0, "raman_active": true, "kinetic_energy": "Hg 89%"}, {"frequency_cm-1": 53, "symmetry": "B1 (∥ a)", "relative_intensity": 0, "raman_active": true, "kinetic_energy": "Hg 81%, Se 18%"}, {"frequency_cm-1": 54, "symmetry": "A2", "relative_intensity": null, "raman_active": true, "kinetic_energy": "Hg 85%"}, {"frequency_cm-1": 75, "symmetry": "B1 (∥ a)", "relative_intensity": 14, "raman_active": true, "kinetic_energy": "Se 55%, Hg 39%"}, {"frequency_cm-1": 87, "symmetry": "A1 (∥ c)", "relative_intensity": 16, "raman_active": true, "kinetic_energy": "Se 62%, Hg 32%"}, {"frequency_cm-1": 95, "symmetry": "B2 (∥ b)", "relative_intensity": 19, "raman_active": true, "kinetic_energy": "Se 53%, Hg 42%"}, {"frequency_cm-1": 109, "symmetry": "A1 (∥ c)", "relative_intensity": 3, "raman_active": true, "kinetic_energy": "Se 82%"}, {"frequency_cm-1": 119, "symmetry": "A2", "relative_intensity": null, "raman_active": true, "kinetic_energy": "Se 91%"}, {"frequency_cm-1": 133, "symmetry": "A2", "relative_intensity": null, "raman_active": true, "kinetic_energy": "Se 78%, Hg 19%"}, {"frequency_cm-1": 135, "symmetry": "B1 (∥ a)", "relative_intensity": 0, "raman_active": true, "kinetic_energy": "Se 78%, Hg 18%"}, {"frequency_cm-1": 151, "symmetry": "A2", "relative_intensity": null, "raman_active": true, "kinetic_energy": "Se 94%"}, {"frequency_cm-1": 152, "symmetry": "A1 (∥ c)", "relative_intensity": 0, "raman_active": true, "kinetic_energy": "Se 89%"}, {"frequency_cm-1": 152, "symmetry": "B2 (∥ b)", "relative_intensity": 5, "raman_active": true, "kinetic_energy": "Se 89%"}, {"frequency_cm-1": 157, "symmetry": "B1 (∥ a)", "relative_intensity": 0, "raman_active": true, "kinetic_energy": "Se 92%"}, {"frequency_cm-1": 165, "symmetry": "A1 (∥ c)", "relative_intensity": 0, "raman_active": true, "kinetic_energy": "Se 85%"}, {"frequency_cm-1": 165, "symmetry": "B1 (∥ a)", "relative_intensity": 4, "raman_active": true, "kinetic_energy": "Se 85%"}, {"frequency_cm-1": 168, "symmetry": "B2 (∥ b)", "relative_intensity": 2, "raman_active": true, "kinetic_energy": "Se 97%"}, {"frequency_cm-1": 175, "symmetry": "A2", "relative_intensity": null, "raman_active": true, "kinetic_energy": "Se 89%"}, {"frequency_cm-1": 175, "symmetry": "A1 (∥ c)", "relative_intensity": 0, "raman_active": true, "kinetic_energy": "Se 99%"}, {"frequency_cm-1": 179, "symmetry": "B1 (∥ a)", "relative_intensity": 6, "raman_active": true, "kinetic_energy": "Se 93%"}, {"frequency_cm-1": 181, "symmetry": "A2", "relative_intensity": null, "raman_active": true, "kinetic_energy": "Se 94%"}, {"frequency_cm-1": 182, "symmetry": "A1 (∥ c)", "relative_intensity": 9, "raman_active": true, "kinetic_energy": "Se 91%"}, {"frequency_cm-1": 183, "symmetry": "B2 (∥ b)", "relative_intensity": 2, "raman_active": true, "kinetic_energy": "Se 91%"}, {"frequency_cm-1": 187, "symmetry": "A2", "relative_intensity": null, "raman_active": true, "kinetic_energy": "Se 94%"}, {"frequency_cm-1": 188, "symmetry": "B2 (∥ b)", "relative_intensity": 0, "raman_active": true, "kinetic_energy": "Se 89%"}, {"frequency_cm-1": 200, "symmetry": "B2 (∥ b)", "relative_intensity": 0, "raman_active": true, "kinetic_energy": "Se 99%"}, {"frequency_cm-1": 203, "symmetry": "B1 (∥ a)", "relative_intensity": 0, "raman_active": true, "kinetic_energy": "Se 97%"}, {"frequency_cm-1": 416, "symmetry": "B2 (∥ b)", "relative_intensity": 2, "raman_active": true, "kinetic_energy": "Be 94%", "motion": "stretches Be–Se"}, {"frequency_cm-1": 429, "symmetry": "B1 (∥ a)", "relative_intensity": 75, "raman_active": true, "kinetic_energy": "Be 90%", "motion": "stretches Be–Se"}, {"frequency_cm-1": 439, "symmetry": "A1 (∥ c)", "relative_intensity": 1, "raman_active": true, "kinetic_energy": "Be 94%", "motion": "stretches Be–Se"}, {"frequency_cm-1": 440, "symmetry": "A2", "relative_intensity": null, "raman_active": true, "kinetic_energy": "Be 94%", "motion": "stretches Be–Se"}, {"frequency_cm-1": 443, "symmetry": "A1 (∥ c)", "relative_intensity": 58, "raman_active": true, "kinetic_energy": "Be 90%", "motion": "stretches Be–Se"}, {"frequency_cm-1": 450, "symmetry": "A2", "relative_intensity": null, "raman_active": true, "kinetic_energy": "Be 92%", "motion": "stretches Be–Se"}, {"frequency_cm-1": 455, "symmetry": "B2 (∥ b)", "relative_intensity": 33, "raman_active": true, "kinetic_energy": "Be 97%", "motion": "stretches Be–Se"}, {"frequency_cm-1": 455, "symmetry": "B1 (∥ a)", "relative_intensity": 39, "raman_active": true, "kinetic_energy": "Be 95%", "motion": "stretches Be–Se"}, {"frequency_cm-1": 456, "symmetry": "A1 (∥ c)", "relative_intensity": 100, "raman_active": true, "kinetic_energy": "Be 96%", "motion": "stretches Be–Se"}, {"frequency_cm-1": 486, "symmetry": "A2", "relative_intensity": null, "raman_active": true, "kinetic_energy": "Be 97%", "motion": "stretches Be–Se"}, {"frequency_cm-1": 487, "symmetry": "B2 (∥ b)", "relative_intensity": 98, "raman_active": true, "kinetic_energy": "Be 96%", "motion": "stretches Be–Se"}, {"frequency_cm-1": 498, "symmetry": "B1 (∥ a)", "relative_intensity": 30, "raman_active": true, "kinetic_energy": "Be 96%", "motion": "stretches Be–Se"}]}, "structure": {"cell": {"a": 6.797, "b": 8.027, "c": 6.567}, "sites": [["Hg", "4a", 0.0879, 0.1249, 0], ["Be", "4a", 0.0712, 0.6256, 0.0068], ["Se", "4a", 0.0536, 0.5962, 0.6653], ["Se", "4a", 0.1103, 0.1527, 0.5978]], "relaxed_in": "r²SCAN", "starting_structure": "a calculated one from the Alexandria database"}, "ground_state": {"method": "r²SCAN", "program": "dft", "energy_above_hull_meV_per_atom": 30, "magnetic_order": "none"}, "notes_on_the_results": {"notes": ["The second strongest line, at 487 cm⁻¹, is 98% as strong as the strongest, so a small error could make them change places.", "The Born charges, as means over directions and each element's atoms, are 2.60 for Hg, 1.75 for Be and −2.17 for Se."]}, "run_times": {"this_property": ["r²SCAN DFPT Γ-point phonons, permittivity and Born charges with their ground state (16 atoms, 72 k-points, further k-points of its own for the field's response): 3.0 min on 16 vCPUs (AMD EPYC)."]}}